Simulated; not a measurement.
{"formula": "Pd7P2Te", "space_group": "I4/mmm", "property": "orbital make-up of the electronic states", "method": {"name": "r²SCAN, with Löwdin's projections of the states", "program": "our DFT code", "known_error": "In our tests on 61 crystals, our DFT code and VASP agreed within 0.05 eV on a centre and 1 point on a share nine times in ten, but another choice of orbitals often changes a share by 10 to 60% of itself, and typically moves a centre by 0.1 eV, or by 0.3 for an early metal's d and 0.7 for a metal's p."}, "notes": ["Our DFT code projects the states on free atoms' orbitals, made orthogonal by Löwdin's method, and our own script averages over energy, so counts and shares are approximate.", "A shell's centre is the mean energy of the middle 80% of its filled states, over all its element's atoms, and its marks are the means around their 10% and 90% points. Its count includes its share of the bonds, so a formally empty shell has one too.", "Energies are from the Fermi level, and states are counted down to −12 eV, or −17 for P 3p, Te 5s and Te 5p. A shell may have gaps between its marks, so its centre is a mean and needn't be a level. Weight in a distant band can pull a mark far out, and the centre too.", "Densities of states are of both spins, and are converged to about 5%, except beside narrow peaks and in dips. Those at the Fermi level are averaged over about 0.1 eV, so beside a steep edge they take in its tail.", "The rest of the states lies in shells that aren't named, such as most elements' outer s, or in no orbital, as between the atoms. Most metals' empty p shells aren't projected on, so their neighbours' counts and shares take in part of that weight.", "These states are calculated without spin–orbit coupling, which would split Te 5p."], "structure": {"cell": {"a": 4.009, "c": 19.82}, "sites": [["Pd", "2a", 0, 0, 0], ["Pd", "4d", 0, 0.5, 0.25], ["Pd", "8g", 0, 0.5, 0.1101], ["P", "4e", 0, 0, 0.1747], ["Te", "2b", 0, 0, 0.5]], "relaxed_in": "r²SCAN", "starting_structure": "a calculated one from the Alexandria database"}, "values": {"filled_shells": {"Pd 4d": {"electrons_per_atom": 9.2, "centre_eV": -3.41, "lower_mark_eV": -5.8, "upper_mark_eV": -1.6}, "P 3p": {"electrons_per_atom": 3.5, "centre_eV": -5.57, "lower_mark_eV": -7.1, "upper_mark_eV": -1.3}, "Te 5s": {"electrons_per_atom": 1.8, "centre_eV": -12.11, "lower_mark_eV": -13.3, "upper_mark_eV": -3.3}, "Te 5p": {"electrons_per_atom": 4.0, "centre_eV": -4.76, "lower_mark_eV": -6.8, "upper_mark_eV": -0.7}}, "states_at_the_fermi_level_per_eV_per_atom": 0.53, "mean_states_per_eV_per_atom_in_ranges_from_the_fermi_level": {"−1.5 to 0 eV": 0.48, "−0.3 to 0 eV": 0.48, "0 to 0.3 eV": 0.53, "0 to 1.5 eV": 0.44}, "shares_at_the_fermi_level_percent": {"Pd 4d": 53, "P 3p": 20, "Te 5p": 13, "Te 5s": 1, "the rest": 13}, "states_at_the_fermi_level_per_eV_per_atom_of_its_element": {"Pd 4d": 0.4, "P 3p": 0.53, "Te 5s": 0.07, "Te 5p": 0.67}}, "ground_state": {"method": "r²SCAN", "program": "our DFT code", "energy_above_hull_meV_per_atom": 67, "magnetic_order": "none"}, "notes_on_the_results": {"notes": ["Within 1.5 eV of the Fermi level the density of states, per eV and atom and averaged over about 0.1 eV, is highest (0.61) at the lower end of that range. Within 1.5 eV of the Fermi level it is lowest (0.28) at the upper end of that range."]}, "run_times": {"this_property": ["Our DFT code, r²SCAN single point with density of states (10 atoms, 9×9×9 k-mesh, 17×17×17 k-mesh for the density of states): 21 s on 16 vCPUs (AMD EPYC)."]}}